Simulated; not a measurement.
{"formula": "RbAuTe", "space_group": "Pmma", "property": "Mössbauer parameters", "of": {"nucleus": "197Au"}, "method": {"name": "r²SCAN+rVV10", "program": "dft", "known_error": "Those of linear gold(I) were 11 to 38% too small, and those of square-planar gold(III) up to 1.9 mm/s off, most of all where the measured one is near zero."}, "notes": ["Spin–orbit coupling is left out, which can move the gradients at and beside Au and Te. In our tests it moved some heavy elements' by next to nothing, and Bi's in Bi₂Se₃ by over half.", "The remaining notes are on the crystal's structure and ground state.", "Without spin–orbit coupling, a narrow gap in r²SCAN+rVV10 of a compound of Sb, Te, Hg or Tl can be too wide as well as too narrow.", "With spin–orbit coupling a gap in r²SCAN+rVV10 is usually too narrow, so it needn't be nearer the real one than the gap without."], "values": {"sites": {"Au": {"isomer_shift_mm_per_s": null, "quadrupole_splitting_mm_per_s": -4.6, "Vzz_1e21_V_per_m2": -41.8, "asymmetry": 0.47, "Vzz_axis": "towards a neighbouring Te"}}}, "structure": {"cell": {"a": 5.821, "b": 5.03, "c": 7.258}, "sites": [["Rb", "2e", 0.25, 0, 0.2913], ["Au", "2b", 0, 0.5, 0], ["Te", "2f", 0.25, 0.5, 0.6991]], "relaxed_in": "r²SCAN+rVV10", "starting_structure": "a measured one from the Crystallography Open Database"}, "ground_state": {"method": "r²SCAN+rVV10", "program": "dft", "energy_above_hull_meV_per_atom": 0, "magnetic_order": "none"}, "notes_on_the_results": {"notes": ["The parameters are for atoms at rest. Velocities are for the γ ray of 77.3 keV. The splitting has the sign of eQVzz, for the ground level's tabulated quadrupole moment Q of +547 mb (Stone, IAEA, INDC(NDS)-0833, 2021).", "At Au the isomer shift comes out as +2.38 mm/s.", "By Löwdin's projections in the DFT code, Au's d orbitals hold 9.78 electrons, and dxy + dx²−y² − (dxz + dyz)/2 − dz² is +0.15, with z along the axis of Vzz. These counts move charge from anions to cations, so they compare only between sites with like neighbours, and to about 0.03 electron. A positive imbalance makes Vzz more positive, but uneven p orbitals, which aren't counted, often outweigh it.", "The isomer shift is against a source in Pt, from the density at the nucleus by a straight line that is fitted to the measured shifts of 12 sites. It misses those by nearly a fifth of their range, so the shift isn't given as a value."]}, "run_times": {"this_property": ["r²SCAN+rVV10 single point with electric field gradients (6 atoms, 180 k-points): 15 s on 4 vCPUs (Intel Xeon).", "r²SCAN+rVV10 single point (6 atoms, 180 k-points): 13 s on 4 vCPUs (AMD EPYC).", "Together these used 1.9 vCPU-minutes."]}}